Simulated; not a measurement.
{"formula": "Sc5IrAl4", "space_group": "P4/mmm", "property": "Mössbauer parameters", "of": {"nucleus": "193Ir"}, "method": {"name": "r²SCAN", "program": "dft", "known_error": "These runs use's own PAW data, which differ from the ground state's."}, "notes": ["Spin–orbit coupling is left out, which can move the gradients at and beside Ir. In our tests it moved some heavy elements' by next to nothing, and Bi's in Bi₂Se₃ by over half."], "structure": {"cell": {"a": 3.343, "c": 16.659}, "sites": [["Sc", "1a", 0, 0, 0], ["Sc", "2g", 0, 0, 0.2056], ["Sc", "2g", 0, 0, 0.4097], ["Ir", "1d", 0.5, 0.5, 0.5], ["Al", "2h", 0.5, 0.5, 0.1028], ["Al", "2h", 0.5, 0.5, 0.3078]], "relaxed_in": "r²SCAN", "starting_structure": "a calculated one from the Alexandria database"}, "values": {"sites": {"Ir": {"isomer_shift_mm_per_s": 1.43, "quadrupole_splitting_mm_per_s": -1.9, "Vzz_1e21_V_per_m2": -12.3, "asymmetry": 0, "Vzz_axis": "along c"}}}, "ground_state": {"method": "r²SCAN", "program": "dft", "energy_above_hull_meV_per_atom": 42, "magnetic_order": "none"}, "notes_on_the_results": {"notes": ["The parameters are for atoms at rest. Velocities are for the γ ray of 73 keV. The splitting has the sign of eQVzz, for the ground level's tabulated quadrupole moment Q of +751 mb (Stone, IAEA, INDC(NDS)-0833, 2021).", "By Löwdin's projections in the DFT code, Ir's d orbitals hold 8.09 electrons, and dxy + dx²−y² − (dxz + dyz)/2 − dz² is +0.05, with z along the axis of Vzz. These counts move charge from anions to cations, so they compare only between sites with like neighbours, and to about 0.03 electron. A positive imbalance makes Vzz more positive, but uneven p orbitals, which aren't counted, often outweigh it.", "The isomer shift is against Ir metal, from the density at the nucleus by a straight line that is fitted to the measured shifts of 7 sites. So few sites make the known error itself unsure, and five of them are complex ions, which we calculated in salts of our own choice."]}, "run_times": {"this_property": ["r²SCAN single point with electric field gradients (10 atoms, 2,166 k-points): 1.8 min on 4 vCPUs (Intel Xeon).", "r²SCAN single point with electric field gradients on a coarser k-mesh as a check (10 atoms, 1,024 k-points): 30 s on 4 vCPUs (Intel Xeon).", "r²SCAN single point (10 atoms, 484 k-points): 18 s on 4 vCPUs (AMD EPYC).", "Together these used 10 vCPU-minutes."]}}